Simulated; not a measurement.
{"series": "W adatoms on Ir(111), with a quarter monolayer of an adsorbate", "what_changes": "the adsorbate", "about": "These values are gathered from the members' own records, and the series may have further members that aren't given here. A pair of members is compared in the methods that have both. The methods disagree on it if two put it in opposite orders, each by more than any stated margin, and it's otherwise too close to tell if one is within that margin. Signs are counted likewise. A percentage is null where the mean size is within the margin. Agreement between methods doesn't show that they're right.", "quantities": [{"quantity": "barrier for hopping, in the easiest direction, in eV", "methods_and_checks": [{"for": ["none"], "about": "Plane-wave PAW in the DFT code. Sites and paths were searched on a learned potential that was corrected to each member's first method, and were converged in every semilocal one, while any hybrid's values are single points. A barrier for hopping is the highest saddle on the lowest route that was found from the adatom's lowest site to a copy of it, less that site's energy. On flat faces, mostly of metals, r²SCAN+rVV10's barriers have a median error of 26% against 87 measurements, which misses our mark of 20%."}, {"for": ["C", "N"], "about": "Plane-wave PAW in the DFT code. Sites and paths were searched on a learned potential that was corrected to each member's first method, and were converged in every semilocal one, while any hybrid's values are single points. A barrier for hopping is the highest saddle on the lowest route that was found from the adatom's lowest site to a copy of it, less that site's energy. On flat faces, mostly of metals, r²SCAN+rVV10's barriers have a median error of 26% against 87 measurements, which misses our mark of 20%. No strained, capped, alloyed or partly covered metal was among them."}], "members": [{"member": "none", "r²SCAN+rVV10": 0.668, "PBEsol": 0.68, "RPBE": 0.651}, {"member": "C", "note": "Its own record lists a doubt, and the adatom is only metastable on the surface. In r²SCAN+rVV10, PBEsol and RPBE its slab has a lower, reconstructed top layer, from which any adsorption energy counts.", "r²SCAN+rVV10": 1.187, "PBEsol": 1.346, "RPBE": 1.085}, {"member": "N", "note": "Its own record lists a doubt. In r²SCAN+rVV10, PBEsol and RPBE its slab has a lower, reconstructed top layer, from which any adsorption energy counts.", "r²SCAN+rVV10": 0.866, "PBEsol": 0.905, "RPBE": 0.763}], "agreement": {"margin": 0.02, "all methods": {"on_each_member's_sign": {"agree": 3, "disagree": 0}, "on_each_pair's_order": {"agree": 3, "disagree": 0}}, "PBEsol against r²SCAN+rVV10": {"on_each_member's_sign": {"agree": 3, "disagree": 0}, "on_each_pair's_order": {"agree": 3, "disagree": 0}, "mean_difference": 0.07, "mean_absolute_difference_as_percent_of_the_mean_size": 7.7, "mean_absolute_difference_in_changes_between_members_as_percent_of_their_mean_size": 28.3}, "RPBE against r²SCAN+rVV10": {"on_each_member's_sign": {"agree": 3, "disagree": 0}, "on_each_pair's_order": {"agree": 3, "disagree": 0}, "mean_difference": -0.074, "mean_absolute_difference_as_percent_of_the_mean_size": 8.2, "mean_absolute_difference_in_changes_between_members_as_percent_of_their_mean_size": 16.6}}}, {"quantity": "adsorption energy, in eV", "methods_and_checks": ["Plane-wave PAW in the DFT code. Sites and paths were searched on a learned potential that was corrected to each member's first method, and were converged in every semilocal one, while any hybrid's values are single points. An adsorption energy is from the clean slab and the free atom, and is negative where the atom binds. Against 26 measured adsorption energies of metal atoms, nearly all on metals, r²SCAN+rVV10's median error is 26% (0.53 eV; always guessing the measured median gives 15%), and it binds too strongly in 21. That misses our mark of 10%."], "members": [{"member": "none", "r²SCAN+rVV10": -6.661, "PBEsol": -7.414, "RPBE": -6.13}, {"member": "C", "note": "Its own record lists a doubt, and the adatom is only metastable on the surface. In r²SCAN+rVV10, PBEsol and RPBE its slab has a lower, reconstructed top layer, from which any adsorption energy counts.", "r²SCAN+rVV10": -6.967, "PBEsol": -7.792, "RPBE": -6.348}, {"member": "N", "note": "Its own record lists a doubt. In r²SCAN+rVV10, PBEsol and RPBE its slab has a lower, reconstructed top layer, from which any adsorption energy counts.", "r²SCAN+rVV10": -7.081, "PBEsol": -7.797, "RPBE": -6.477}, {"member": "O", "note": "Its own record lists a doubt, and the adatom is only metastable on the surface. A rearranged structure has an adsorption energy of -10.06 eV in r²SCAN+rVV10.", "r²SCAN+rVV10": -4.845, "PBEsol": -5.732, "RPBE": -4.514}, {"member": "S", "note": "Its own record lists a doubt.", "r²SCAN+rVV10": -6.585, "PBEsol": -7.076, "RPBE": -6.149}, {"member": "Cl", "note": "Its own record lists a doubt, and the adatom is only metastable on the surface. A rearranged structure has an adsorption energy of -9.44 eV in PBEsol.", "PBEsol": -6.834, "r²SCAN+rVV10": -6.236, "RPBE": -5.857}, {"member": "I", "note": "Its own record lists a doubt, and the adatom is only metastable on the surface. A rearranged structure has an adsorption energy of -7.39 eV in r²SCAN+rVV10. In PBEsol its slab has a lower, reconstructed top layer, from which any adsorption energy counts.", "r²SCAN+rVV10": -7.201, "PBEsol": -7.764}], "agreement": {"margin": 0.02, "all methods": {"on_each_member's_sign": {"agree": 7, "disagree": 0}, "on_each_pair's_order": {"agree": 17, "disagree": 2, "too_close_to_tell": 2}}, "PBEsol against r²SCAN+rVV10": {"on_each_member's_sign": {"agree": 7, "disagree": 0}, "on_each_pair's_order": {"agree": 18, "disagree": 2, "too_close_to_tell": 1}, "mean_difference": -0.69, "mean_absolute_difference_as_percent_of_the_mean_size": 10.6, "mean_absolute_difference_in_changes_between_members_as_percent_of_their_mean_size": 20.4}, "RPBE against r²SCAN+rVV10": {"on_each_member's_sign": {"agree": 6, "disagree": 0}, "on_each_pair's_order": {"agree": 14, "disagree": 0, "too_close_to_tell": 1}, "mean_difference": 0.483, "mean_absolute_difference_as_percent_of_the_mean_size": 7.6, "mean_absolute_difference_in_changes_between_members_as_percent_of_their_mean_size": 16.4}}}]}